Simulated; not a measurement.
{"formula": "Ba2FeScO5", "space_group": "P2_1/m", "property": "lattice thermal conductivity", "of": {"temperature_K": 600}, "method": {"name": "the phonons' Boltzmann equation with three-phonon, four-phonon and isotope scattering but none by spins, and wave-like tunnelling between branches, on forces from r²SCAN+U", "program": "The DFT code, phono3py 4.13 and FourPhonon 1.3, with our own scripts for the force constants", "known_error": "In our test of r²SCAN near 300 K on 7 crystals with such strongly damped phonons, it was typically a factor of 1.4 from the measured value, and mostly too low. None of those was a metal or a magnet, or held hydrogen."}, "notes": ["The crystal is taken as perfectly ordered, and any mixing of its elements on one kind of site, as in a solid solution, would usually lower the conductivity, and greatly if their masses differ widely.", "The conductivity is a mean over directions, for the perfect lattice as it is at 0 K, whether or not that survives to this temperature.", "The force constants were fitted to the forces in 40 randomly displaced supercells, with Born charges found by perturbation theory with PBEsol+U, on the crystal as relaxed in that, with a U of 3.5 eV on Fe.", "The strongest bonds set the cubic forces' share, which says little of a loosely held atom.", "The carriers' medians are weighted by the heat that each mode carries, and that of the free path needn't be the product of the other two. These medians follow whichever modes still carry the heat, so more scattering can raise them.", "Branches are counted from the lowest at each wavevector.", "The phonons' mesh has 441 wavevectors, and a listed mode's share of the heat is that of all its equivalent wavevectors together. The modes nearest Γ also stand for the longer waves that the mesh misses, so their shares, and those of the lowest frequencies, depend on the mesh. The four-phonon rates are sampled at random, so the lifetime and share of a mode that is scattered mostly that way can be far off.", "Tunnelling between branches is in the conductivity, and is left out of the shares of the heat and of the medians.", "An element's sites are numbered in the order in which the structure lists them.", "The heat capacity and the diffusivity too are the vibrations' alone.", "Wavevectors q are in the reciprocal axes of the conventional cell.", "The remaining notes are on the crystal's structure and ground state.", "In our tests on oxides, the gap in r²SCAN with a U missed measured ones by 0.5 eV on average, and was about as often too wide as too narrow.", "r²SCAN+U can choose the wrong magnetic order, or give one to a crystal that really has none."], "caution": "Some of these results are doubtful; see the notes after them.", "values": {"conductivity_W_per_m_K": 1.7, "conductivity_by_axis_W_per_m_K": {"a": 1.5, "b": 2.0, "c": 1.6}, "principal_conductivities_W_per_m_K": [1.4, 1.6, 2.0], "isotopically_pure_conductivity_W_per_m_K": 1.7, "conductivity_in_100_nm_grains_W_per_m_K": 1.5, "conductivity_by_axis_within_one_100_nm_grain_W_per_m_K": {"a": 1.4, "b": 1.8, "c": 1.4}, "frequency_below_which_heat_is_carried_in_100_nm_grains_cm-1": {"50%": 60, "90%": 326}, "percent_of_heat_by_the_lowest_three_branches_in_100_nm_grains": 56, "lattice_thermal_diffusivity_mm2_per_s": 0.66, "isochoric_heat_capacity_MJ_per_m3_K": 2.54, "heat_carriers": {"median_free_path_nm": 7.8, "median_speed_km_per_s": 2.7, "median_lifetime_ps": 2.7, "percent_of_heat_capacity_that_carries_half_the_heat": 0.82}, "frequency_below_which_heat_is_carried_cm-1": {"50%": 53, "90%": 312}, "percent_of_heat_by_frequency_cm-1": {"0 to 50": 47, "50 to 100": 22, "100 to 150": 7, "150 to 200": 6, "200 to 250": 3, "250 to 300": 4, "300 to 350": 4, "350 to 400": 3, "over 400": 4}, "percent_of_heat_by_branch": {"1": 26, "2": 23, "3": 13, "4": 3, "5": 1, "6": 0, "7 to 54": 34}, "modes_that_carry_the_most_heat": [{"branch": 3, "at": "q = (1/7, 0, −1/7)", "equivalent_wavevectors": 2, "frequency_cm-1": 42, "speed_km_per_s": 5.2, "lifetime_ps": 8.6, "percent_of_heat": 2.8}, {"branch": 3, "at": "q = (0, 1/9, 0)", "equivalent_wavevectors": 2, "frequency_cm-1": 38, "speed_km_per_s": 5.8, "lifetime_ps": 7.3, "percent_of_heat": 2.6}, {"branch": 2, "at": "q = (0, 1/9, 0)", "equivalent_wavevectors": 2, "frequency_cm-1": 22, "speed_km_per_s": 3.5, "lifetime_ps": 18, "percent_of_heat": 2.3}, {"branch": 2, "at": "q = (1/7, 1/9, −1/7)", "equivalent_wavevectors": 4, "frequency_cm-1": 33, "speed_km_per_s": 3.1, "lifetime_ps": 11, "percent_of_heat": 2.2}, {"branch": 1, "at": "q = (0, 0, 1/7)", "equivalent_wavevectors": 2, "frequency_cm-1": 16, "speed_km_per_s": 2.8, "lifetime_ps": 22, "percent_of_heat": 2.1}, {"branch": 1, "at": "q = (0, 1/9, 0)", "equivalent_wavevectors": 2, "frequency_cm-1": 20, "speed_km_per_s": 3.2, "lifetime_ps": 18, "percent_of_heat": 2.0}, {"branch": 1, "at": "q = (0, 1/9, 1/7)", "equivalent_wavevectors": 4, "frequency_cm-1": 26, "speed_km_per_s": 3.0, "lifetime_ps": 10, "percent_of_heat": 1.9}, {"branch": 2, "at": "q = (1/7, 0, −1/7)", "equivalent_wavevectors": 2, "frequency_cm-1": 27, "speed_km_per_s": 3.3, "lifetime_ps": 13, "percent_of_heat": 1.8}], "heat_capacity_weighted_anharmonic_linewidth_percent_of_frequency": 7.8, "cubic_forces_at_classical_thermal_displacements_percent_of_harmonic": 24, "four_phonon_percent_of_heat_carrying_phonons_scattering": 17, "tunnelling_percent_of_conductivity": 37}, "structure": {"cell": {"a": 7.171, "b": 5.888, "c": 7.311, "beta": 115.43}, "sites": [["Ba", "2e", 0.1383, 0.25, 0.3659], ["Ba", "2e", 0.6263, 0.25, 0.8837], ["Fe", "2e", 0.6673, 0.25, 0.3403], ["Sc", "2e", 0.1079, 0.25, 0.8786], ["O", "2a", 0, 0, 0], ["O", "2e", 0.384, 0.25, 0.1695], ["O", "2e", 0.791, 0.25, 0.6225], ["O", "4f", 0.2297, 0.004, 0.7445]], "relaxed_in": "r²SCAN+U (U = 2.5 eV on Fe)", "starting_structure": "a guess, made by putting other elements into another crystal's structure, and relaxing or resizing it with learned potentials"}, "ground_state": {"method": "r²SCAN+U", "program": "dft", "energy_above_hull_meV_per_atom": 0, "magnetic_order": "antiferromagnetic"}, "notes_on_the_results": {"notes": ["The direction of the lowest principal value lies 21° from the normal to b and c.", "The forces are those of the antiferromagnetic state that was calculated, at 0 K. Its spins then have less symmetry than the crystal, so the fit averages the force constants over their domains, and misses the harmonic forces by 0.3%. Heat that the spins carry is left out, and so is their scattering of phonons. That scattering would lower the lattice's part, above all where the spins are disordered. In our test at 300 K, MnF₂, MnO and MnTe, and NiO and Fe₂O₃ with a U, came out at 0.7 to 1.4 times their measured conductivities, but Cr₂O₃ at 3.4 times.", "The conductivity would be 15% higher without four-phonon scattering, and unchanged in the relaxation-time approximation.", "Our own correction for the longest sound waves, which phono3py's mesh samples poorly, gives 9% of the conductivity.", "The grains' walls are taken to scatter every phonon. The conductivity in grains includes 0.62 W/(m K) of tunnelling, which was calculated again with the walls' scattering added to the modes' widths. The values by axis within one grain include tunnelling.", "Tunnelling isn't calculated again for the mean values without four-phonon scattering and with one isotope of each element, but is held at 0.62 W/(m K).", "By the fitted force constants, the lowest optical mode at Γ is 51 cm⁻¹, with 73% of its kinetic energy on Ba (40% on Ba1 and 33% on Ba2) and 21% on O; and the lowest mode of the waves that double the cell, at q = (0, 0, 1/2), is 39 cm⁻¹, moving the atoms mostly along a, with 67% of its kinetic energy on Ba (34% on Ba2 and 33% on Ba1) and 15% on O. Under 40 cm⁻¹ the fit can be off by tens of cm⁻¹, and can hide a weak instability. A mode can be low because its atoms are heavy, so these shares needn't show which atom is held most loosely.", "At 600 K its phonons are strongly damped. Heat then also shifts their frequencies, which is left out, and can change the value by a third or more.", "A separate calculation of its harmonic spectrum, by frozen waves, found no imaginary mode at its own wavevectors."]}, "run_times": {"this_property": ["Drawing of randomly displaced supercells: 3 s on 4 vCPUs (Intel Xeon).", "r²SCAN+U single point, 44 runs (spin-polarised): from 22 s (108 atoms, 2 k-points) to 1.9 min (180 atoms, 4 k-points) on 16 vCPUs (AMD EPYC), summing to 36 min.", "PBEsol+U single point, 2 runs (36 atoms, spin-polarised): 11 s (18 k-points) and 35 s (80 k-points) on 16 vCPUs (AMD EPYC).", "PBEsol+U relaxation (36 atoms, 18 k-points, spin-polarised, 7 steps): 35 s on 16 vCPUs (AMD EPYC).", "PBEsol+U single point with band energies, 3 runs (36 atoms, 80 k-points, spin-polarised): from 36 s (bands at 15 k-points) to 94 s (bands at 107 k-points) on 16 vCPUs (AMD EPYC), summing to 3.0 min.", "PBEsol+U DFPT permittivity and Born charges with their ground state (36 atoms, 36 k-points, further k-points of its own for the field's response, spin-polarised): 2.3 min on 16 vCPUs (AMD EPYC).", "phono3py and FourPhonon, phonon Boltzmann transport with three-phonon scattering and randomly sampled four-phonon processes, after a fit of force constants to given forces (18 atoms, 441 three-phonon q-points): 5.7 min on 16 vCPUs (AMD EPYC).", "Together these used 13 vCPU-hours."]}}